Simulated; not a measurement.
{"formula": "C6H3F3", "space_group": "C2/c", "property": "effective masses", "method": {"name": "r²SCAN+rVV10 without spin–orbit coupling or phonons, as the bare bands' conductivity masses, averaged over each edge's carriers at 300 K", "program": "The DFT code and BoltzTraP2 26.3.1"}, "notes": ["A carrier's mass is the harmonic mean over directions.", "The distance to the next band is the least at one k-point, among the states within 0.1 eV of the edge.", "Coordinates of k are in the reciprocal axes of the conventional cell.", "The remaining notes are on the crystal's structure and ground state.", "In a crystal of molecules, the gap in r²SCAN+rVV10 was typically 35 to 45% narrower than by G₀W₀ in our tests."], "structure": {"cell": {"a": 7.315, "b": 11.351, "c": 6.574, "beta": 112.89}, "sites": [["C", "4e", 0, 0.0772, 0.25], ["C", "4e", 0, 0.8332, 0.25], ["C", "8f", 0.1761, 0.0151, 0.3071], ["C", "8f", 0.1789, 0.1066, 0.8077], ["H", "4e", 0, 0.738, 0.25], ["H", "8f", 0.1812, 0.3476, 0.1485], ["F", "4e", 0, 0.1949, 0.25], ["F", "8f", 0.1558, 0.4225, 0.6381]], "relaxed_in": "r²SCAN+rVV10", "starting_structure": "a measured one from the Crystallography Open Database"}, "values": {"electron_mass_mₑ": 5.8, "electron_masses_by_direction_mₑ": {"along b": 4.7, "at 6° from a": 5.0, "at 6° from the normal to the ab plane": 9.4}, "electron_density_of_states_mass_mₑ": 6.9, "effective_density_of_conduction_states_at_300_K_per_cm3": 4.5e+20, "conduction_bottom_at": "near k = (0.03, 0, 0.28)", "distance_to_the_next_conduction_band_eV": 0.0, "hole_mass_mₑ": 6.4, "hole_masses_by_direction_mₑ": {"along c": 2.5, "normal to the bc plane": 34, "along b": 37}, "hole_density_of_states_mass_mₑ": 12, "effective_density_of_valence_states_at_300_K_per_cm3": 9.9e+20, "valence_top_at": "zone-boundary point k = (0.5, 0.5, 0)", "distance_to_the_next_valence_band_eV": 0.12}, "ground_state": {"method": "r²SCAN+rVV10", "program": "dft", "energy_above_hull_meV_per_atom": 338, "magnetic_order": "none"}, "notes_on_the_results": {"notes": ["The remaining notes are on the crystal's structure and ground state.", "Its volume ends 10% smaller and its cell's c ends 7% shorter than in the measured structure from which it began. The calculation leaves out thermal and zero-point expansion."], "on_the_method": {"known_error": "We have no test on crystals of molecules or on bands as narrow as its electrons' and holes', whose masses depend strongly on the functional, and whose real carriers often hop as small polarons."}}, "run_times": {"this_property": ["r²SCAN+rVV10 single point with band energies, 5 runs (24 atoms, 36 k-points): from 6 s (bands at 69 k-points) to 13 s (bands at 320 k-points) on 16 vCPUs (AMD EPYC), summing to 50 s.", "BoltzTraP2, band interpolation and Boltzmann transport (24 atoms, 7 bands, 351 irreducible k-points): 6 s on 4 vCPUs (Intel Xeon).", "Together these used 14 vCPU-minutes."]}}